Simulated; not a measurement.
{"material": "amorphous SiO₂/largely crystalline HfO₂ with an oxide layer of 50% La and 50% Sm", "family": "dipole layers between amorphous silica and largely crystalline hafnia", "design": {"dopant": "La", "codopant": "Sm", "share": 50}, "added_cations_1e14_per_cm2": {"La": 3.63, "Sm": 3.63}, "method": "Learned potentials made this structure. NEP89 quenched the two films, and PET-MAD relaxed them, and then, with every mass set to 25 u, melted the middle of the stack at 5000 K, held it at 3200 K for 4.5 ps, cooled it to 1400 K in 9 ps and then to 100 K, and relaxed it. r²SCAN in our DFT code at 500 eV (PAW, Γ point, dipole correction) then relaxed it for up to 12 steps, towards 0.12 eV/Å. Atoms tagged 0 stayed where the potentials put them, and those tagged 2 moved as one body. The undoped stacks' and crystalline oxides' values were calculated beforehand in our DFT code, with the same PAW files. A threshold shift is the vacuum step of a blank, which is the same stack with a layer of HfO₂, less this stack's. The learned potential is poor for open 4f shells, so it melted Y in place of Sm, and only the DFT relaxation tells the two apart. There Sm is trivalent, with its 4f electrons held in the core, so their levels are left out of the gap.", "check_against_measurements": "This method missed its check: for six elements, differences between mean shifts were 0.32 V off, where 0.25 was allowed and predicting no change gives 0.44. That supports a large change's direction, and not its size. The other quantities are unchecked. No measured shift was compared for Sm.", "limits": "There is no silicon channel, gate metal or fixed charge, and the layer was put at the interface by hand. The potentials have no explicit long-range electrostatics. PET-MAD's energies favour large dipoles more than r²SCAN's do, so it probably exaggerates differences between layers. The slab's free faces can set its gap. The melt's height is fixed by an assumed volume for each oxide, which the added thickness mostly repeats.", "note": "This is one small glass. Its step scatters from glass to glass by 0.6 to 1.2 V, depending on the layer, so only the mean of many is a prediction. A state's shares are as our DFT code divides it among the atoms, and another division would give other shares.", "caution": "Some of these results are doubtful; see the notes after them.", "zero_of_the_shifts": "The blank only adds HfO₂ to HfO₂, which should shift nothing, yet its vacuum step lies 0.26 ± 0.05 V from that of the stack with no layer, for an unknown cause. So the zero of these shifts is unsure by about that much, and those from the blank were mostly more negative than the measured ones.", "threshold_shift_of_all_cells_V": {"mean": -0.546, "standard_error": 0.072, "cells": 128, "mean_from_the_stack_with_no_layer": -0.282}, "r2SCAN": {"vacuum_step_hafnia_less_silica_eV": -0.099, "slab_gap_eV": 2.826, "highest_filled_state_shares": {"O": 0.94, "Si": 0.0, "Hf": 0.03, "La": 0.01, "Sm": 0.02}, "lowest_empty_state_shares": {"O": 0.5, "Si": 0.5, "Hf": 0.0, "La": 0.0, "Sm": 0.0}, "threshold_shift_V": -2.287, "largest_force_left_eV_per_angstrom": 0.105, "dopants": {"La": {"effective_coordination_number": 5.55, "oxygen_bond_angstrom": 2.448, "share_of_its_oxygens_on_Si": 0.48, "share_of_its_oxygens_on_Hf": 0.57}, "Sm": {"effective_coordination_number": 6.0, "oxygen_bond_angstrom": 2.358, "share_of_its_oxygens_on_Si": 0.4, "share_of_its_oxygens_on_Hf": 0.65}}, "Si_O_Si_bridges": 40, "oxygens_on_one_Si": 15, "O_O_bonds": 0}, "structure_from_the_learned_potentials": {"cell_angstrom": [10.5, 10.5, 30.0], "elements": "O Si Si Si O O O Si O O O Si Si O Si O Si Si Si O Si O O Si O O O Si Si O O O O O Si O O Si O O Si O O O O Si O O Si O O O O Si O Si O O O Si Si O O Si O O O O O O O O Hf O O Hf O O O O Hf O O Hf Hf O Hf O O O Hf O Hf O O O O O Hf O Hf O O O Hf O O Hf O O Hf Hf O O Hf O O O O Hf Hf O O O O Hf O Hf O O Hf O O O Hf O O O Hf O Hf O O Hf La La O O O O Sm La O Sm Sm O O O O O O Sm La O", "tags": "11100011111001000110111001011001110001011000001100101011000001110010000121212211121221122211111221212111221211112122221122111122221211222222112111111111111111111111", "positions_angstrom": [[3.522, 5.122, 12.48], [4.25, 3.967, 11.607], [6.352, 7.42, 9.45], [1.159, 3.825, 6.218], [6.919, 7.622, 6.234], [6.469, 1.469, 6.456], [10.114, 4.064, 10.113], [8.903, 3.506, 11.094], [7.917, 6.788, 18.654], [2.955, 5.638, 18.226], [1.227, 1.822, 13.346], [8.874, 3.632, 6.544], [10.361, 4.846, 8.719], [3.744, 2.48, 12.001], [3.841, 4.795, 6.022], [1.033, 4.197, 7.805], [7.846, 0.888, 7.133], [7.284, 1.084, 10.23], [4.738, 10.037, 10.122], [4.77, 3.497, 5.623], [0.037, 9.322, 14.332], [7.854, 0.144, 11.362], [6.549, 6.22, 13.362], [8.081, 8.376, 7.118], [1.217, 0.791, 8.455], [1.397, 4.563, 13.845], [1.856, 8.238, 7.636], [4.277, 1.065, 12.589], [0.46, 10.468, 9.55], [8.982, 2.022, 6.837], [10.392, 9.069, 9.088], [8.316, 4.775, 11.881], [5.466, 8.598, 10.15], [9.887, 0.064, 13.367], [2.26, 1.358, 7.352], [3.602, 4.779, 7.621], [3.718, 9.927, 8.846], [8.756, 5.6, 17.819], [2.317, 4.683, 5.43], [7.755, 2.657, 10.318], [2.89, 5.119, 13.987], [7.567, 8.204, 8.677], [1.594, 2.268, 6.204], [10.159, 4.002, 5.592], [4.715, 6.122, 5.7], [6.066, 3.047, 6.506], [5.822, 4.212, 11.772], [5.65, 0.869, 10.031], [0.318, 7.854, 8.111], [0.245, 6.421, 8.885], [0.459, 0.525, 10.988], [8.157, 9.908, 6.577], [9.134, 8.826, 14.993], [4.162, 3.597, 8.564], [9.872, 6.458, 17.021], [6.841, 5.47, 11.984], [7.372, 3.883, 5.982], [3.384, 2.216, 8.165], [7.768, 0.681, 8.718], [3.17, 9.232, 7.469], [5.41, 7.195, 6.71], [3.886, 4.097, 10.041], [6.76, 6.43, 10.635], [0.053, 1.247, 12.48], [5.585, 6.609, 8.225], [2.811, 0.039, 6.576], [9.55, 2.447, 12.132], [9.612, 7.793, 6.991], [8.996, 4.578, 7.866], [4.389, 8.449, 6.778], [5.712, 3.369, 8.078], [3.961, 10.276, 11.557], [4.215, 10.435, 24.142], [9.296, 9.213, 20.031], [5.688, 10.436, 22.757], [5.279, 2.046, 18.816], [2.923, 8.692, 24.514], [8.208, 6.934, 22.562], [5.737, 9.125, 14.942], [7.231, 2.493, 18.473], [0.443, 0.141, 20.089], [8.211, 3.435, 22.563], [9.14, 4.363, 18.822], [4.216, 3.435, 24.144], [6.8, 5.188, 23.048], [0.218, 0.211, 18.163], [3.044, 3.845, 17.169], [5.683, 6.936, 22.754], [0.116, 1.685, 24.565], [0.116, 8.686, 24.567], [0.914, 3.009, 14.995], [2.778, 2.539, 18.624], [8.218, 3.203, 20.252], [1.298, 4.479, 16.441], [3.885, 7.8, 19.92], [2.962, 10.436, 22.556], [5.363, 8.684, 24.57], [1.262, 7.976, 18.235], [9.468, 3.435, 24.145], [6.924, 8.608, 20.921], [1.549, 5.19, 23.042], [2.519, 10.468, 19.361], [1.539, 1.769, 20.964], [1.907, 5.137, 20.829], [1.553, 1.687, 23.041], [0.432, 6.939, 22.752], [9.597, 2.662, 15.629], [6.803, 1.685, 23.05], [5.232, 0.179, 19.848], [6.817, 1.799, 20.882], [5.47, 9.218, 16.85], [8.543, 7.173, 20.532], [5.688, 3.436, 22.757], [7.286, 5.227, 20.811], [1.552, 8.688, 23.04], [0.437, 10.437, 22.751], [0.114, 5.187, 24.567], [5.361, 5.187, 24.57], [6.601, 3.536, 14.968], [2.713, 3.387, 20.471], [9.465, 6.936, 24.144], [8.214, 10.429, 22.564], [5.046, 3.443, 17.236], [7.039, 1.088, 15.742], [7.219, 9.773, 18.195], [7.51, 10.389, 20.109], [2.96, 3.438, 22.56], [9.47, 10.433, 24.143], [8.174, 5.188, 24.518], [8.177, 1.688, 24.519], [1.781, 7.046, 19.883], [2.92, 5.192, 24.513], [3.568, 0.652, 13.978], [9.281, 1.436, 20.249], [6.801, 8.686, 23.047], [2.956, 6.945, 22.558], [0.435, 3.438, 22.752], [2.924, 1.689, 24.513], [4.212, 6.938, 24.142], [5.364, 1.685, 24.57], [3.699, 9.658, 20.598], [1.569, 8.822, 20.952], [8.174, 8.685, 24.52], [7.804, 2.834, 16.374], [3.206, 8.846, 14.135], [5.365, 6.117, 19.157], [2.436, 2.15, 16.009], [2.953, 6.566, 14.729], [0.98, 9.736, 15.605], [3.493, 8.976, 16.485], [4.98, 2.005, 15.263], [7.439, 10.251, 13.739], [7.665, 4.97, 16.78], [2.284, 0.219, 17.196], [5.989, 5.562, 15.348], [5.787, 1.274, 13.086], [3.89, 4.255, 15.007], [4.653, 3.612, 20.02], [10.333, 6.637, 20.162], [5.595, 7.165, 17.115], [4.694, 0.749, 17.24], [1.556, 6.639, 16.594], [9.419, 8.897, 17.423], [1.015, 8.482, 13.393]]}, "structure_after_r2SCAN": {"cell_angstrom": [10.5, 10.5, 30.0], "elements": "O Si Si Si O O O Si O O O Si Si O Si O Si Si Si O Si O O Si O O O Si Si O O O O O Si O O Si O O Si O O O O Si O O Si O O O O Si O Si O O O Si Si O O Si O O O O O O O O Hf O O Hf O O O O Hf O O Hf Hf O Hf O O O Hf O Hf O O O O O Hf O Hf O O O Hf O O Hf O O Hf Hf O O Hf O O O O Hf Hf O O O O Hf O Hf O O Hf O O O Hf O O O Hf O Hf O O Hf La La O O O O Sm La O Sm Sm O O O O O O Sm La O", "tags": "11100011111001000110111001011001110001011000001100101011000001110010000121212211121221122211111221212111221211112122221122111122221211222222112111111111111111111111", "positions_angstrom": [[3.686, 5.191, 12.373], [4.346, 3.963, 11.574], [6.361, 7.413, 9.442], [1.159, 3.825, 6.218], [6.919, 7.622, 6.234], [6.469, 1.469, 6.456], [10.149, 4.023, 10.091], [8.951, 3.473, 11.091], [7.909, 6.626, 18.6], [2.909, 5.658, 18.23], [1.3, 1.813, 13.26], [8.874, 3.632, 6.544], [10.361, 4.846, 8.719], [3.8, 2.503, 12.009], [3.841, 4.795, 6.022], [1.033, 4.197, 7.805], [7.846, 0.888, 7.133], [7.307, 1.063, 10.237], [4.745, 10.028, 10.107], [4.77, 3.497, 5.623], [0.011, 9.15, 14.206], [7.906, 0.099, 11.328], [6.609, 6.253, 13.251], [8.081, 8.376, 7.118], [1.217, 0.791, 8.455], [1.529, 4.589, 13.597], [1.856, 8.238, 7.636], [4.27, 1.048, 12.549], [0.447, 10.476, 9.552], [8.982, 2.022, 6.837], [10.392, 9.069, 9.088], [8.392, 4.771, 11.848], [5.463, 8.579, 10.153], [9.934, 0.052, 13.42], [2.26, 1.358, 7.352], [3.602, 4.779, 7.621], [3.718, 9.927, 8.846], [8.811, 5.479, 17.775], [2.317, 4.683, 5.43], [7.801, 2.628, 10.317], [3.013, 5.126, 13.861], [7.567, 8.204, 8.677], [1.594, 2.268, 6.204], [10.159, 4.002, 5.592], [4.715, 6.122, 5.7], [6.066, 3.047, 6.506], [5.928, 4.161, 11.698], [5.672, 0.847, 10.022], [0.318, 7.854, 8.111], [0.245, 6.421, 8.885], [0.452, 0.51, 10.994], [8.157, 9.908, 6.577], [9.082, 8.626, 14.767], [4.162, 3.597, 8.564], [9.912, 6.375, 17.002], [6.912, 5.447, 11.919], [7.372, 3.883, 5.982], [3.384, 2.216, 8.165], [7.768, 0.681, 8.718], [3.17, 9.232, 7.469], [5.41, 7.195, 6.71], [3.914, 4.093, 10.03], [6.821, 6.396, 10.57], [0.076, 1.219, 12.491], [5.585, 6.609, 8.225], [2.811, 0.039, 6.576], [9.566, 2.423, 12.153], [9.612, 7.793, 6.991], [8.996, 4.578, 7.866], [4.389, 8.449, 6.778], [5.712, 3.369, 8.078], [3.922, 10.274, 11.506], [4.132, 10.204, 24.046], [9.244, 8.998, 19.937], [5.605, 10.206, 22.661], [5.384, 1.826, 18.786], [2.84, 8.462, 24.418], [8.125, 6.704, 22.467], [5.734, 9.035, 14.91], [7.26, 2.436, 18.338], [0.369, -0.09, 19.978], [8.128, 3.205, 22.468], [9.188, 4.22, 18.757], [4.133, 3.205, 24.049], [6.717, 4.958, 22.953], [0.088, 0.062, 18.058], [2.914, 3.828, 17.217], [5.6, 6.706, 22.659], [0.034, 1.455, 24.469], [0.033, 8.456, 24.472], [1.002, 3.11, 14.835], [2.002, 2.684, 18.48], [8.216, 3.026, 20.133], [1.429, 4.618, 16.172], [3.86, 7.676, 19.895], [2.879, 10.206, 22.46], [5.28, 8.454, 24.474], [1.232, 7.984, 18.268], [9.385, 3.205, 24.049], [6.878, 8.368, 20.825], [1.466, 4.96, 22.947], [2.494, 10.434, 19.275], [1.389, 1.504, 20.908], [1.805, 4.937, 20.774], [1.47, 1.457, 22.946], [0.349, 6.708, 22.656], [9.695, 2.696, 15.461], [6.72, 1.455, 22.954], [5.223, -0.074, 19.749], [6.736, 1.63, 20.692], [5.392, 9.127, 16.807], [8.548, 6.998, 20.463], [5.605, 3.206, 22.662], [7.19, 4.97, 20.692], [1.469, 8.458, 22.944], [0.354, 10.207, 22.655], [0.031, 4.957, 24.472], [5.278, 4.956, 24.475], [6.65, 3.489, 14.924], [2.45, 3.134, 20.355], [9.382, 6.706, 24.049], [8.131, 10.199, 22.468], [4.888, 3.31, 17.284], [7.146, 1.028, 15.669], [7.184, 9.64, 18.107], [7.469, 10.169, 20.049], [2.877, 3.208, 22.465], [9.387, 10.203, 24.048], [8.091, 4.958, 24.422], [8.094, 1.458, 24.424], [1.775, 6.856, 19.8], [2.837, 4.961, 24.418], [3.542, 0.6, 13.915], [9.198, 1.196, 20.175], [6.718, 8.456, 22.952], [2.873, 6.715, 22.463], [0.352, 3.208, 22.656], [2.841, 1.458, 24.417], [4.13, 6.707, 24.047], [5.281, 1.455, 24.475], [3.62, 9.535, 20.519], [1.54, 8.656, 20.863], [8.091, 8.455, 24.425], [7.91, 2.78, 16.26], [3.256, 8.799, 13.934], [5.364, 6.048, 19.15], [2.451, 2.188, 15.898], [3.152, 6.578, 14.577], [0.895, 9.341, 15.578], [3.428, 8.856, 16.352], [4.944, 1.998, 15.248], [7.458, 10.188, 13.707], [7.728, 4.878, 16.715], [2.164, 0.185, 17.071], [5.991, 5.576, 15.28], [5.795, 1.182, 12.998], [3.98, 4.231, 14.856], [4.368, 3.14, 19.894], [10.317, 6.473, 20.054], [5.566, 7.112, 17.144], [4.67, 0.624, 17.211], [1.668, 6.852, 16.463], [9.333, 8.737, 17.316], [1.041, 8.472, 13.191]]}, "notes_on_the_results": {"known_limit": "Where our DFT code holds a lanthanide's 4f shell in the core, it uses pslibrary's PAW files with an added f projector. That projector was set by agreement with VASP, so a repeat in VASP isn't wholly independent. "}, "run_times": ["melt and quench of 2 cells with the learned potential PET-MAD, 64 runs (164 atoms): 2,513 to 6,662 s each on 4 vCPUs (AMD EPYC, Intel Xeon).", "r²SCAN relaxation in our DFT code, 128 runs (164 atoms): 166 to 1,082 s each on 16 vCPUs (AMD EPYC, Intel Xeon).", "HSE06 single point in our DFT code, 4 runs (164 atoms): 564 to 1,004 s each on 16 vCPUs (AMD EPYC, Intel Xeon)."]}